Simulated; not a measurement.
{"formula": "Cs2NaFeCl6", "space_group": "Fm-3m", "property": "the optical frequencies, with the atoms that move in each", "method": {"name": "lattice dynamics at Γ, starting from the crystal as relaxed in r²SCAN0", "program": "our DFT code", "as_run": ["Our DFT code calculated the vibrations at Γ from displacements in r²SCAN0, for the relaxed crystal, in its magnetic order and averaged over that order's domains. The force constants come from a coarser k-mesh than usual, on which soft polar vibrations come out too soft."], "in_general": "The harmonic frequencies at the zone centre of the primitive cell are calculated in the ground state's own method and magnetic order, for a metal or an insulator. They leave out the longitudinal shift, anharmonicity and the rest of the zone, so they can't show that a crystal is stable. Against 15 or more crystals' measurements, r²SCAN's and HSE06's highest frequency was typically 2 or 3% off, more if soft. Our DFT code gives the force constants, or VASP the forces on displaced atoms, from which our own scripts take them. The scripts impose the crystal's symmetry and the acoustic sum rule, and find the modes."}, "caution": "Some of these results are doubtful; see the notes after them.", "structure": {"cell": {"a": 10.348}, "sites": [["Cs", "8c", 0.25, 0.25, 0.25], ["Na", "4a", 0, 0, 0], ["Fe", "4b", 0.5, 0.5, 0.5], ["Cl", "24e", 0.2688, 0, 0]], "relaxed_in": "r²SCAN0", "starting_structure": "a measured one from the Crystallography Open Database"}, "values": {"lowest_optical_vibration_at_Γ_in_cm⁻¹": null, "highest_vibration_at_Γ_without_the_longitudinal_shift_in_cm⁻¹": null}, "notes_on_the_results": {"notes": ["Our DFT code calculated the vibrations at Γ from displacements in r²SCAN0, for the relaxed crystal, in its magnetic order and averaged over that order's domains. The force constants come from a coarser k-mesh than usual, on which soft polar vibrations come out too soft.", "This tool's values are printed only as calculated, and are too unsure to count as results. It has a soft vibration that may be polar, which may need a finer k-mesh than is used for a cell of this size.", "Optical vibrations at Γ in cm⁻¹, each with the element that has the largest share of its kinetic energy: 54 (×3, 99% Cs), 58 (×3, 100% Cl), 70 (×3, 52% Cs), 113 (×3, 100% Cl), 131 (×3, 62% Na), 163 (×3, 99% Cl), 183 (×2, 100% Cl), 193 (×3, 42% Cl), 261 (×3, 56% Cl), 299 (100% Cl). In a polar crystal these are the transverse frequencies.", "Each element's frequency in cm⁻¹, if one of its atoms moved in every primitive cell, all in step, with the other atoms held, as a root mean square over sites and directions: Cs 53, Na 148, Fe 205 and Cl 161. The root mean square of all the frequencies at Γ, with the three acoustic ones as zero, is 150 cm⁻¹."]}, "run_times": {"this_calculation": ["Our DFT code, r²SCAN0 finite-difference Γ-point phonons with their ground state (20 atoms, 8 k-points, spin-polarised): 38 min on 32 vCPUs (AMD EPYC)."]}}